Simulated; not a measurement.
{"formula": "CuAl2AsSe2", "space_group": "I-4m2", "property": "phonon spectrum", "method": {"name": "harmonic phonons by finite displacements in r²SCAN", "program": "The DFT code for the forces and phonopy 4.13 for the interpolation, with our own scripts for the force constants and sums", "known_error": "In our tests of r²SCAN on insulators without moments, the highest optical frequency at Γ, without any longitudinal shift, was typically 1.3% from the measured one (91 crystals) and the entropy at 298 K 1.2% (62), with nine in ten within about 6 and 4%, but one soft polar mode was 30% too low."}, "notes": ["The force constants are from frozen waves at 10 distinct wavevectors, on a superlattice that is at least 11 Å across.", "The LO–TO splitting is from Born charges and ε∞ found by perturbation theory with r²SCAN.", "The optical frequencies at Γ are without the shift of the longitudinal modes.", "The sums over the modes are given whether or not the crystal survives to each temperature, and leave out anharmonicity and thermal expansion.", "An instability between the calculated wavevectors could be missed, as could a weak one to a uniform strain.", "The Debye temperature is that of a Debye spectrum with the same mean frequency, and can lie far from the usual one, which rests on the sound waves.", "The dispersion's lines are in the reciprocal axes of the conventional cell, and run from Γ up to the wave that doubles the primitive cell. A point with * is interpolated, which is least sure for the lowest branches, and can make a real mode imaginary. At ζ = 0 the longitudinal modes have their shift for that direction.", "Wavevectors q are in the reciprocal axes of the conventional cell.", "The remaining notes are on the crystal's structure and ground state.", "r²SCAN puts Cu's and Ag's filled d levels too high, so such a compound's gap is typically 0.6 to 1.1 eV too narrow, and can close."], "structure": {"cell": {"a": 3.954, "c": 16.907}, "sites": [["Cu", "2a", 0, 0, 0], ["Al", "4e", 0, 0, 0.3344], ["As", "2c", 0, 0.5, 0.25], ["Se", "4f", 0, 0.5, 0.5819]], "relaxed_in": "r²SCAN", "starting_structure": "a calculated one, made by putting other elements into a structure from the Materials Project or the Crystallography Open Database and relaxing it with the learned potential PET-OMat"}, "values": {"has_imaginary_modes": false, "highest_frequency_cm-1": 408, "optical_frequencies_at_gamma_cm-1": [66, 66, 97, 97, 138, 163, 184, 184, 202, 313, 313, 349, 349, 379, 406], "highest_longitudinal_frequency_at_gamma_cm-1": 408, "frequencies_at_zone_boundary_cm-1": {"q = (0, 0, 1)": [48, 48, 58, 58, 88, 90, 94, 94, 170, 184, 184, 208, 313, 313, 348, 348, 406, 408], "q = (1/2, 0, 1/2)": [50, 64, 77, 81, 85, 108, 143, 168, 184, 187, 202, 210, 317, 346, 351, 351, 364, 374], "q = (1/2, 1/2, 0)": [61, 84, 96, 113, 120, 125, 170, 180, 182, 196, 207, 208, 329, 330, 330, 343, 359, 380]}, "dispersion_cm-1": {"(ζ, 0, 0)": {"ζ = 0": [0, 0, 0, 66, 66, 97, 98, 138, 163, 184, 187, 202, 313, 321, 349, 379, 382, 406], "ζ = 1/4*": [43, 64, 68, 72, 92, 110, 114, 154, 170, 184, 189, 204, 315, 333, 351, 364, 377, 379], "ζ = 1/2": [50, 68, 77, 79, 82, 109, 143, 167, 184, 188, 201, 210, 317, 346, 351, 351, 364, 374], "ζ = 3/4*": [51, 52, 61, 67, 95, 105, 136, 147, 174, 185, 191, 202, 314, 331, 350, 364, 375, 379], "ζ = 1": [48, 48, 58, 58, 88, 90, 94, 94, 170, 184, 184, 208, 313, 313, 348, 348, 406, 408]}, "(ζ, ζ, 0)": {"ζ = 0": [0, 0, 0, 66, 66, 97, 98, 138, 163, 184, 187, 202, 313, 321, 349, 379, 382, 406], "ζ = 1/8*": [42, 42, 62, 78, 83, 103, 114, 143, 163, 186, 187, 201, 316, 327, 349, 368, 382, 387], "ζ = 1/4": [59, 73, 75, 92, 117, 126, 141, 159, 176, 188, 192, 198, 320, 335, 344, 350, 357, 381], "ζ = 3/8*": [61, 83, 85, 103, 127, 127, 169, 171, 184, 196, 198, 203, 324, 329, 333, 346, 357, 380], "ζ = 1/2": [61, 84, 96, 113, 120, 125, 170, 180, 182, 196, 207, 208, 329, 330, 330, 343, 359, 380]}, "(0, 0, ζ)": {"ζ = 0": [0, 0, 0, 66, 66, 97, 97, 139, 163, 184, 184, 204, 313, 313, 349, 349, 406, 408], "ζ = 1/4*": [15, 15, 24, 66, 66, 97, 97, 135, 165, 184, 184, 205, 313, 313, 349, 349, 406, 408], "ζ = 1/2": [30, 30, 47, 64, 64, 96, 96, 123, 167, 184, 184, 206, 313, 313, 349, 349, 406, 408], "ζ = 3/4*": [41, 41, 61, 61, 69, 94, 94, 108, 169, 184, 184, 207, 313, 313, 348, 348, 406, 408], "ζ = 1": [48, 48, 58, 58, 88, 90, 94, 94, 170, 184, 184, 208, 313, 313, 348, 348, 406, 408]}}, "density_of_states": {"bin_width_cm-1": 25, "percent_of_modes": [0, 2, 11, 10, 10, 5, 8, 15, 6, 0, 0, 0, 5, 13, 11, 4, 0]}, "mean_frequency_cm-1": 204, "mean_frequency_by_element_cm-1": {"Cu": 117, "Al": 303, "As": 181, "Se": 159}, "debye_temperature_of_the_mean_frequency_K": 391, "widest_gap_cm-1": 102, "branch_groups": [{"branches": 12, "range_cm-1": [0, 211], "kinetic_energy_percent": {"Se": 46, "Cu": 25, "As": 20}}, {"branches": 6, "range_cm-1": [313, 408], "kinetic_energy_percent": {"Al": 80, "As": 11}}], "zero_point_energy_meV_per_atom": 37.9, "vibrational_free_energy_meV_per_atom": {"50 K": 37, "100 K": 34, "200 K": 16, "298 K": -11, "600 K": -137, "1000 K": -363}, "vibrational_entropy_J_per_K_mol_atoms": {"50 K": 3.5, "100 K": 10.5, "200 K": 22.5, "298 K": 31.1, "600 K": 47.6, "1000 K": 60.2}, "isochoric_heat_capacity_J_per_K_mol_atoms": {"50 K": 6.7, "100 K": 13.7, "200 K": 20.3, "298 K": 22.6, "600 K": 24.3, "1000 K": 24.7}, "isochoric_specific_heat_at_298_K_J_per_g_K": 0.387, "mean_on_site_force_constant_N_per_m": {"Cu": 62, "Al": 162, "As": 188, "Se": 144}, "rms_displacement_along_one_axis_at_298_K_Å": {"Cu": 0.13, "Al": 0.093, "As": 0.087, "Se": 0.093}, "rms_displacement_along_one_axis_at_0_K_Å": {"Cu": 0.054, "Al": 0.052, "As": 0.041, "Se": 0.042}, "rms_displacement_by_axis_at_298_K_Å": {"Cu": {"c": 0.132, "perpendicular to c": 0.128}, "Al": {"c": 0.095, "perpendicular to c": 0.093}, "As": {"c": 0.089, "perpendicular to c": 0.086}, "Se": {"c": 0.091, "perpendicular to c": 0.094}}}, "ground_state": {"method": "r²SCAN", "program": "dft", "energy_above_hull_meV_per_atom": 13, "magnetic_order": "none"}, "notes_on_the_results": {"notes": ["The zone's boundary is listed only where a wave doubles the cell. The softest mode there has 45% of its kinetic energy on Cu, 39% on Se and 11% on As, and moves the atoms mostly perpendicular to c. Cu moves furthest."]}, "run_times": {"this_property": ["r²SCAN single point, 9 runs (6 atoms, 256 k-points): 16 to 35 s each on 4 vCPUs (AMD EPYC), summing to 4.4 min.", "r²SCAN single point, 52 runs: from 13 s (12 atoms, 128 k-points) to 53 s (24 atoms, 64 k-points) on 16 vCPUs (AMD EPYC), summing to 26 min.", "r²SCAN DFPT permittivity and Born charges with their ground state (6 atoms, 243 k-points, further k-points of its own for the field's response): 20 s on 16 vCPUs (AMD EPYC).", "phonopy, phonon spectrum and thermal properties from given force constants (6 atoms): 3 s on 4 vCPUs (Intel Xeon).", "phonopy, phonon density of states from given force constants (6 atoms): 3 s on 4 vCPUs (Intel Xeon).", "phonopy, phonon dispersion from given force constants (6 atoms): 2 s on 4 vCPUs (Intel Xeon).", "Together these used 7.4 vCPU-hours."]}}